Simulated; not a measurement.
{"formula": "La8Ir5Pt", "space_group": "I-4", "property": "plasma frequency and Fermi velocity", "method": {"name": "r²SCAN", "program": "The DFT code and BoltzTraP2 26.3.1", "known_error": "In our tests on 28 metals, its plasma frequencies missed the measured ones by 13% in the median and were mostly too high, most of all in the magnets Fe and FeSn, at 1.7 and 2.6 times the measured."}, "notes": ["BoltzTraP2 interpolated the bands from 657 irreducible k-points. The sums over the Fermi surface are at 300 K, without spin–orbit coupling. The plasma frequency is Drude's, unscreened. All electrons are taken to have one mean free path λ, which isn't calculated. Correlations that make electrons heavier are left out."], "structure": {"cell": {"a": 9.049, "c": 8.961}, "sites": [["La", "8g", 0.0559, 0.3045, 0.9296], ["La", "8g", 0.0592, 0.1883, 0.3209], ["Ir", "2a", 0, 0, 0], ["Ir", "8g", 0.1287, 0.2478, 0.6244], ["Pt", "2c", 0, 0.5, 0.25]], "relaxed_in": "r²SCAN", "starting_structure": "a calculated one from the Alexandria database"}, "values": {"plasma_frequency_eV": 2.68, "rms_fermi_velocity_1e5_m_per_s": 4.12, "resistivity_times_mean_free_path_1e-16_ohm_m2": 29.7, "lowest_plasma_frequency_eV": 2.62, "highest_plasma_frequency_eV": 2.71, "resistivity_times_mean_free_path_along_best_axis_1e-16_ohm_m2": 29.1, "resistivity_times_mean_free_path_along_worst_axis_1e-16_ohm_m2": 31.0}, "ground_state": {"method": "r²SCAN", "program": "dft", "energy_above_hull_meV_per_atom": 0, "magnetic_order": "none"}, "notes_on_the_results": {"notes": ["The plasma frequency is 2.71 eV in the ab plane and 2.62 along c, with a root mean square of 2.68. On their own k-mesh, these sums have 0.42 states per eV and atom at the Fermi level.", "The resistivity times λ is 29.1 × 10⁻¹⁶ Ω m² in the ab plane and 31.0 along c, with a harmonic mean of 29.7."]}, "run_times": {"this_property": ["r²SCAN single point with band energies, 7 runs (14 atoms, 108 k-points): from 20 s (bands at 32 k-points) to 1.7 min (bands at 657 k-points) on 16 vCPUs (AMD EPYC), summing to 8.1 min.", "BoltzTraP2, band interpolation and Boltzmann transport, 4 runs (14 atoms, 6 bands): from 3 s (216 irreducible k-points) to 6 s (657 irreducible k-points) on 4 vCPUs (AMD EPYC), summing to 17 s.", "Together these used 2.2 vCPU-hours."]}}